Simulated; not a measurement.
{"formula": "PaS2Cl", "space_group": "Cmcm", "property": "spin–orbit splittings at the band edges", "method": {"name": "r²SCAN with spin–orbit coupling", "program": "dft", "known_error": "In our tests on 11 semiconductors with no atom heavier than tellurium, r²SCAN's split-off energies were typically 5% under the measured ones (in Carrier and Wei, arXiv:cond-mat/0403409), while its gaps are usually too narrow, and its spin splittings have had only one test against measurement (Sakano et al., arXiv:1205.3005)."}, "notes": ["The bands, and so the gap, were made self-consistent with spin–orbit coupling, with no atom moved.", "The crystal has an inversion, which with time reversal keeps every level twofold, so no band's spins are split.", "Coordinates of k are in the reciprocal axes of the conventional cell.", "The remaining notes are on the crystal's structure and ground state.", "Few compounds of Pa have been made, so a missing competing phase is likelier than usual."], "caution": "The crystal's structure or ground state is in some doubt; see the notes after the results.", "values": {"r²SCAN_gap_without_the_coupling_eV": 0.42, "r²SCAN_gap_with_the_coupling_eV": 0.32, "valence_top_at": "Γ", "conduction_bottom_at": "near k = (0.5, 0.06, 0.44)", "valence_spin_splitting_meV": 0, "valence_spin_splitting_coefficient_α_eV_Å": 0, "conduction_spin_splitting_meV": 0, "conduction_spin_splitting_coefficient_α_eV_Å": 0}, "structure": {"cell": {"a": 3.852, "b": 11.745, "c": 8.1}, "sites": [["Pa", "4c", 0, 0.2517, 0.25], ["S", "8f", 0, 0.1484, 0.5636], ["Cl", "4c", 0, 0.5833, 0.25]], "relaxed_in": "r²SCAN+rVV10", "starting_structure": "a calculated one from the Alexandria database"}, "ground_state": {"method": "r²SCAN+rVV10", "program": "dft", "energy_above_hull_meV_per_atom": 8, "magnetic_order": "none"}, "notes_on_the_results": {"notes": ["Without the coupling, neither edge is a threefold level that lies clear of the other bands, so no split-off energy is given.", "The remaining notes are on the crystal's structure and ground state.", "In r²SCAN+rVV10, a gap as narrow as this crystal's is often half the real one, or less."]}, "run_times": {"this_property": ["r²SCAN single point, 2 runs (8 atoms): 7 s (48 k-points) and 11 s (240 k-points) on 4 vCPUs (Intel Xeon).", "r²SCAN single point with band energies (8 atoms, 120 k-points, bands at 141 k-points): 4 s on 16 vCPUs (AMD EPYC).", "r²SCAN single point with band energies (8 atoms, 120 k-points, bands at 43 k-points): 12 s on 4 vCPUs (Intel Xeon).", "r²SCAN+SOC single point with band energies (8 atoms, 96 k-points, with a search for the band edges over many further k-points): 10 s on 16 vCPUs (Intel Xeon).", "Together these used 5.7 vCPU-minutes."]}}